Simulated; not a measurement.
{"formula": "TaOI2", "space_group": "C2/m", "property": "point defect", "of": {"defect": "Ta vacancy"}, "method": {"name": "HSE06 supercell at one k-point, with the atoms held where r²SCAN+rVV10 left them after a search in PBEsol, and corrected for its size", "program": "VASP 6.6.1, with our DFT code for the band gap and the permittivities, and pydefect 0.10.1 for the correction", "known_error": "This sort of defect wasn't checked systematically, but donors' levels deeper than 0.1 eV were 0.3 eV from measured ones on average, and anion vacancies' 0.5 eV."}, "notes": ["Charges from +3 to −3 were calculated, in a supercell of 48 atoms whose images lie 10.9 Å apart. There, at one mean-value k-point, away from Γ, VASP relaxed 24 defect structures with PBEsol, and then, with r²SCAN+rVV10, the best at each charge that the defect held. A relaxation stops, often at its first step in the second functional, once it is predicted to gain under 4 meV more in the first or 8 meV in the second, and that gain is counted. One that runs out of steps may have up to 50 meV left. The size correction (after Kumagai and Oba) uses a static permittivity of 6 to 43 by axis.", "Only the nearest neighbours are listed, so longer bonds may be left out.", "The remaining notes are on the crystal's structure and ground state.", "The gap of a halide in r²SCAN+rVV10 is typically 25 to 35% too narrow, by our tests."], "caution": "Some of these results are doubtful; see the notes after them.", "values": {"host_band_gap_eV": 1.68, "stable_charges": null, "transition_levels": [{"charges": "+3/+1", "above_valence_band_eV": null, "below_conduction_band_eV": null}, {"charges": "+1/0", "above_valence_band_eV": null, "below_conduction_band_eV": null}, {"charges": "0/-1", "above_valence_band_eV": 0.76, "below_conduction_band_eV": 0.92}, {"charges": "-1/-2", "above_valence_band_eV": 1.21, "below_conduction_band_eV": 0.47}, {"charges": "-2/-3", "above_valence_band_eV": 1.24, "below_conduction_band_eV": 0.44}]}, "structure": {"cell": {"a": 15.443, "b": 3.864, "c": 7.461, "beta": 105.29}, "sites": [["Ta", "4i", 0.0004, 0, 0.2945], ["O", "4i", 0.5007, 0, 0.2874], ["I", "4i", 0.1263, 0, 0.0679], ["I", "4i", 0.1547, 0, 0.5863]], "relaxed_in": "r²SCAN+rVV10", "starting_structure": "a measured one from the Crystallography Open Database"}, "ground_state": {"method": "r²SCAN+rVV10", "program": "our DFT code", "energy_above_hull_meV_per_atom": 0, "magnetic_order": "none"}, "notes_on_the_results": {"notes": ["VASP then ran HSE06 on eight of the defect's structures and on the perfect cell, with the atoms held. Those are the states that were stable in r²SCAN or might become so, and the hybrid hasn't tested any other charge. The valence-band top is the perfect cell's highest level, moved by r²SCAN's step from its k-point to the true top, and the gap of 1.7 eV is HSE06's by our DFT code. These values leave out spin–orbit coupling, which narrows the ground state's gap by 0.04 eV.", "The study in r²SCAN has these doubts. At a charge of +3, but for the move of the valence-band top to HSE06's, holes are bound hardly more deeply than in the perfect crystal, if at all, and may lie on the host. So that charge isn't counted. At a charge of +1, but for the move of the valence-band top to HSE06's, holes are bound hardly more deeply than in the perfect crystal, if at all, and may lie on the host. So that charge isn't counted. Two or more of the vacancy's holes can bond the anions around it in many ways, and the search began from few of those. In our tests on cations' vacancies a wider one lowered some states by over 1 eV, and changed the stable charges of 25 of 38, mostly by adding a positive one low in the gap. So at the charges that hold that many holes the energy may be too high, and a stable charge or a level may be missing or wrong. Whether a charge more positive than −1 is stable isn't known, since that turns on an energy that this method can't give. The hybrid ran only on its structures, so a level beside a charge of +3 and +1 isn't settled here either.", "As the Fermi level rises through the gap, the defect's charge seems to go from +3 to +1, then 0, then −1, then −2, then −3. (+3/+1) isn't settled, and came out 0.45 eV above the valence-band top and 1.23 eV below the conduction-band bottom. It takes more than one electron at once (negative U), and there the charge +2 lies 0.32 eV higher. (+1/0) isn't settled, and came out 0.67 eV above the valence-band top and 1.01 eV below the conduction-band bottom. (0/−1) lies 0.76 eV above the valence-band top and 0.92 eV below the conduction-band bottom. (−1/−2) lies 1.21 eV above the valence-band top and 0.47 eV below the conduction-band bottom. (−2/−3) lies 1.24 eV above the valence-band top and 0.44 eV below the conduction-band bottom.", "Counting from the valence-band top, the study from r²SCAN+rVV10's energies, in the same gap, has (+3/+1) at 0.51 eV; (+1/−1) at 0.66 eV; (−1/−2) at 1.26 eV; (−2/−3) at 1.31 eV. Not all of that study's levels are settled.", "At a charge of +1, one O atom nearby moves 1.8 Å away from the site, and then has 2 Ta at 1.83 to 2.00 Å. At a charge of 0, with one unpaired electron and 78% of the atoms' spin on two Ta, one O atom nearby moves 1.8 Å away from the site, and then has 2 Ta at 1.83 to 2.00 Å. At a charge of −1, one Ta atom nearby moves 1.9 Å, to lie between two empty sites, and then has 2 O at 1.81 to 1.85 Å. At a charge of +3, one O atom nearby moves 1.8 Å away from the site, and then has 2 Ta at 1.83 to 1.99 Å. At a charge of −2, with one unpaired electron and 82% of the atoms' spin on two Ta, one Ta atom nearby moves 1.9 Å, to lie between two empty sites, and then has 2 O at 1.81 to 1.85 Å.", "At a charge of −3, HSE06 leaves a force of 0.8 eV/Å, net of any in the perfect cell, on an atom, so that state might gain up to some tenths of an eV by relaxing.", "The charge −2 is stable by only 0.02 eV, which is within this method's error, so it may not be stable at all."]}, "run_times": {"this_property": ["Our DFT code, r²SCAN single point (8 atoms, 48 k-points): 9 s on 4 vCPUs (Intel Xeon Platinum 8375C).", "Our DFT code, r²SCAN single point (8 atoms, 200 k-points): 3 s on one H100 GPU.", "Our DFT code, r²SCAN single point with band energies, 4 runs (8 atoms): from 5 s (48 k-points, bands at 10 k-points) to 16 s (48 k-points, bands at 109 k-points) on 4 vCPUs, summing to 38 s.", "Our DFT code, HSE06 single point with band energies (8 atoms, 80 k-points, bands at 4 k-points): 2.5 min on 16 vCPUs (AMD EPYC).", "Our DFT code, r²SCAN DFPT Γ-point phonons, permittivity and Born charges with their ground state (8 atoms, 120 k-points, further k-points of its own for the field's response): 5 s on one H100 GPU.", "pydefect, finite-size charge corrections, 48 runs: 2 to 3 s each on 4 vCPUs, summing to 1.7 min.", "Its runs, timed or not, include those on the perfect crystal, and the semilocal search for the defect's structures."]}}